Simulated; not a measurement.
{"formula": "KAgSn2Cl6", "space_group": "P1", "property": "Mössbauer parameters", "of": {"nucleus": "119Sn"}, "method": {"name": "r²SCAN+rVV10", "program": "dft", "known_error": "In our tests its isomer shifts missed 27 measured ones by 0.12 mm/s on average, and its splittings were typically a quarter off, and too large for tin(II)."}, "notes": ["The parameters are for atoms at rest. Velocities are for the γ ray of 23.87 keV. The splitting has the sign of eQVzz, for the excited level's tabulated quadrupole moment Q of −132 mb (Stone, IAEA, INDC(NDS)-0833, 2021). A site's number counts its element's sites in the structure's order.", "The isomer shift is against CaSnO₃ or SnO₂, from the density at the nucleus by a straight line that is fitted to the measured shifts of 27 sites. How well it ranks similar crystals hasn't been tested.", "Spin–orbit coupling is left out, which can move the gradients at and beside Sn. In our tests it moved some heavy elements' by next to nothing, and Bi's in Bi₂Se₃ by over half.", "The remaining notes are on the crystal's structure and ground state.", "r²SCAN+rVV10 puts Cu's and Ag's filled d levels too high, so such a compound's gap is typically 1 to 2 eV too narrow, and can close."], "caution": "The crystal's structure or ground state is in some doubt; see the notes after the results.", "structure": {"cell": {"a": 6.336, "b": 8.142, "c": 6.573, "alpha": 91.6, "beta": 109.6, "gamma": 117.46}, "sites": [["K", "1a", 0, 0, 0], ["Ag", "1a", 0.0768, 0.5093, 0.5968], ["Sn", "1a", 0.4852, 0.2328, 0.6686], ["Sn", "1a", 0.4738, 0.702, 0.2488], ["Cl", "1a", 0.1861, 0.786, 0.3762], ["Cl", "1a", 0.4057, 0.8831, 0.9488], ["Cl", "1a", 0.5785, 0.575, 0.7708], ["Cl", "1a", 0.5709, 0.3189, 0.3217], ["Cl", "1a", 1.0578, 0.4049, 0.9869], ["Cl", "1a", 0.9989, 0.1332, 0.4912]], "relaxed_in": "r²SCAN+rVV10", "starting_structure": "a calculated one from the Alexandria database"}, "values": {"sites": {"Sn1": {"isomer_shift_mm_per_s": 3.77, "quadrupole_splitting_mm_per_s": 1.0, "Vzz_1e21_V_per_m2": -11.9, "asymmetry": 0.32, "Vzz_axis": "at 50° to its shortest bond (to Cl)"}, "Sn2": {"isomer_shift_mm_per_s": 3.67, "quadrupole_splitting_mm_per_s": 1.28, "Vzz_1e21_V_per_m2": -15.3, "asymmetry": 0.18, "Vzz_axis": "at 46° to its shortest bond (to Cl)"}}, "mean_isomer_shift_mm_per_s": 3.72}, "ground_state": {"method": "r²SCAN+rVV10", "program": "dft", "energy_above_hull_meV_per_atom": 55, "magnetic_order": "none"}, "notes_on_the_results": {"notes": ["By Löwdin's projections, Sn1's valence shell holds 1.87 s and 1.45 p electrons, of which the p orbital along the axis of Vzz holds 0.58 electrons, and the two across it 0.44 each on average; Sn2's valence shell holds 1.86 s and 1.46 p electrons, of which the p orbital along the axis of Vzz holds 0.60 electrons, and the two across it 0.43 each on average. These counts move charge from anions to cations, so they compare only between sites with like neighbours, and to about 0.03 electron. In our tests an imbalance of under 0.2 electron followed the gradient poorly. In a few test crystals an s electron was worth about +3.6 mm/s of shift, and a p electron −0.4.", "The remaining notes are on the crystal's structure and ground state.", "The crystal's relaxation moved far from the starting structure."]}, "run_times": {"this_property": ["r²SCAN+rVV10 single point with electric field gradients (10 atoms, 144 k-points): 13 s on 16 vCPUs (Intel Xeon).", "r²SCAN+rVV10 single point (10 atoms, 144 k-points): 25 s on 16 vCPUs (Intel Xeon).", "Together these used 10 vCPU-minutes."]}}